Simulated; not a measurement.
{"formula": "Sr3ZnO4", "space_group": "Cmmm", "property": "electronic permittivity and Born charges", "method": {"name": "HSE06 perturbation theory, with the ions held, on the structure from r²SCAN", "program": "dft", "known_error": "In our tests of HSE06 on 19 crystals without moments, the electronic permittivity was typically 2% from the measured one, and at worst 35% too low."}, "notes": ["The indices and the reflectance, at normal incidence, hold well below the gap and above the vibrations, and the polarisability is by Clausius and Mossotti's relation. A single permittivity is a mean over directions, and the single index and the reflectance follow from the mean electronic permittivity. The principal indices are listed lowest first, and the birefringence is their spread.", "Tensors have x along a and y in the plane of a and b, and a Born tensor is that of the atom at its site's listed position, with a row for each direction of the field. An element's sites are numbered in the structure's order.", "The remaining notes are on the crystal's structure and ground state.", "The gap in r²SCAN is typically 20 to 30% too narrow, by our tests."], "caution": "Some of these results are doubtful; see the notes after them.", "structure": {"cell": {"a": 6.946, "b": 10.49, "c": 3.414}, "sites": [["Sr", "2a", 0, 0, 0], ["Sr", "4f", 0.25, 0.25, 0.5], ["Zn", "2b", 0.5, 0, 0], ["O", "4h", 0.2903, 0, 0.5], ["O", "4i", 0, 0.2312, 0]], "relaxed_in": "r²SCAN", "starting_structure": "a guess, made by putting other elements into a known structure and scaling its cell"}, "values": {"electronic_permittivity": 3.74, "refractive_index": 1.93, "principal_refractive_indices": [1.919, 1.921, 1.96], "birefringence": 0.041, "reflectance_below_the_gap": 0.101, "electronic_polarisability_Å3_per_formula_unit": 14.2, "electronic_permittivity_tensor": [[3.69, 0, 0], [0, 3.68, 0], [0, 0, 3.84]], "born_charges_e": [{"site": "Sr1", "mean": 2.54, "tensor": [[2.63, 0, 0], [0, 2.72, 0], [0, 0, 2.26]]}, {"site": "Sr2", "mean": 2.4, "tensor": [[2.53, -0.08, 0], [-0.06, 2.22, 0], [0, 0, 2.46]]}, {"site": "Zn", "mean": 2.37, "tensor": [[2.25, 0, 0], [0, 2.02, 0], [0, 0, 2.83]]}, {"site": "O1", "mean": -2.35, "tensor": [[-2.45, 0, 0], [0, -2.1, 0], [0, 0, -2.5]]}, {"site": "O2", "mean": -2.5, "tensor": [[-2.51, 0, 0], [0, -2.49, 0], [0, 0, -2.51]]}]}, "ground_state": {"method": "r²SCAN", "program": "dft", "energy_above_hull_meV_per_atom": 192, "magnetic_order": "none"}, "notes_on_the_results": {"notes": ["The structure's stability wasn't tested in HSE06. In r²SCAN a vibration at Γ is imaginary, at 85i cm⁻¹."]}, "run_times": {"this_property": ["HSE06 single point (8 atoms, 32 k-points): 10 s on 16 vCPUs (AMD EPYC).", "HSE06 DFPT permittivity and Born charges with their ground state (8 atoms, 32 k-points, 128-point k-mesh for the field's response in a reduced basis, 384-point k-mesh for the sum of the electric susceptibility, 16-point k-mesh for the exact exchange in that response): 14 min on 16 vCPUs (AMD EPYC).", "Together these used 3.8 vCPU-hours."]}}